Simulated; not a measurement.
{"formula": "In3AlAs4", "space_group": "P-43m", "property": "point defect", "of": {"defect": "interstitial H"}, "method": {"name": "HSE06 supercell at one k-point, with the atoms relaxed from where r²SCAN+rVV10 left them after a search in PBEsol, and corrected for its size, with r²SCAN+rVV10's changes of energy in a larger supercell of 96 atoms", "program": "VASP 6.6.1, with our DFT code for the band gap and the permittivities, our DFT code for the step to the valence-band top, and pydefect 0.10.1 for the correction", "known_error": "Hydrogen's levels were 0.09 eV from measured ones on average in eight semiconductors; those tests had no larger supercell and no relaxation in the hybrid. Any check of this hybrid's levels against measurement, here or in the notes, used r²SCAN's step from the supercell's highest filled level to the valence-band top. None was repeated with the hybrid's own step, which is used here. That step is calculated in our DFT code, and is taken to be the same in VASP."}, "notes": ["Charges from +1 to −1 were calculated, in a supercell of 48 atoms whose images lie 10.3 Å apart. There, at one mean-value k-point, away from Γ, VASP relaxed 14 defect structures with PBEsol, and then, with r²SCAN+rVV10, the best at each charge that the defect held. A relaxation stops, often at its first step in the second functional, once it is predicted to gain under 4 meV more in the first or 8 meV in the second, and that gain is counted. One that runs out of steps may have up to 50 meV left. The size correction (after Kumagai and Oba) uses a static permittivity of 13.6.", "Only its likeliest places were calculated, so a lower one may have been missed. Only the nearest neighbours are listed, so longer bonds may be left out."], "caution": "The crystal's structure or ground state is in some doubt; see the notes after the results.", "structure": {"cell": {"a": 5.972}, "sites": [["In", "3c", 0, 0.5, 0.5], ["Al", "1a", 0, 0, 0], ["As", "4e", 0.2391, 0.2391, 0.2391]], "relaxed_in": "r²SCAN+rVV10", "starting_structure": "an ordered model of a disordered alloy, made by putting other elements into a structure from the Materials Project or the Crystallography Open Database and relaxing it with the learned potential PET-OMat"}, "values": {"host_band_gap_eV": 1.03, "stable_charges": [1, -1], "transition_levels": [{"charges": "+1/-1", "above_valence_band_eV": 0.91, "below_conduction_band_eV": 0.12}]}, "ground_state": {"method": "r²SCAN+rVV10", "program": "our DFT code", "energy_above_hull_meV_per_atom": 8, "magnetic_order": "none"}, "notes_on_the_results": {"notes": ["VASP then relaxed the perfect cell and three of the defect's structures in HSE06, on the same lattice but without dispersion forces. The perfect cell's atoms hardly moved. The valence-band top is the perfect cell's highest level, moved by HSE06's own step from its k-point to the true top, and the gap of 1.0 eV is HSE06's by our DFT code. The step from the perfect cell's highest filled level to the valence-band top is 0.51 eV, by two HSE06 runs in our DFT code on r²SCAN+rVV10's structures: the perfect supercell at its one k-point, and the crystal's own cell on a k-mesh. Having only one k-point shifts that level, usually downwards through the exact exchange, and counting the step from it cancels that error.", "With r²SCAN+rVV10, VASP also relaxed the states that are stable or nearly so in a larger supercell, of 96 atoms whose images lie 14.6 Å apart, and corrected them likewise. That changed their energies by 0.00 eV at +1, −0.02 eV at 0 and −0.04 eV at −1. HSE06 wasn't run in that cell, and its energies at those charges are given the same changes.", "As the Fermi level rises through the gap, the defect's charge goes from +1 to −1. (+1/−1) lies 0.91 eV above the valence-band top and 0.12 eV below the conduction-band bottom. It takes more than one electron at once (negative U), and there the charge 0 lies 0.12 eV higher by a hydrogen-like estimate.", "Counting from the valence-band top, the study from r²SCAN+rVV10's energies, in the same gap, has (+1/−1) at 0.81 eV.", "At a charge of +1, it has 1 As at 1.55 Å. At a charge of −1, it has 1 Al at 1.69 Å.", "The defect's own relaxation in HSE06 gained 0.01 eV at +1, 0.01 eV at 0 and 0.01 eV at −1.", "From H₂ gas at 1000 K and 1 bar, whatever else that would form, H⁺ costs 1.14 eV with the Fermi level at the valence-band top.", "The remaining notes are on the crystal's structure and ground state.", "At its size, the gap in r²SCAN+rVV10 is typically 20 to 40% too narrow, by our tests, and can be under half the real one."]}, "run_times": {"this_property": ["Our DFT code, r²SCAN single point, 2 runs (8 atoms): 5 s (54 k-points) and 7 s (256 k-points) on 4 vCPUs (AMD EPYC).", "Our DFT code, r²SCAN single point with band energies, 3 runs (8 atoms): from 3 s (5×5×5 k-mesh, bands at 4 k-points) to 12 s (108 k-points, bands at 51 k-points) on 4 vCPUs (AMD EPYC), summing to 20 s.", "Our DFT code, HSE06 single point (8 atoms, 5×5×5 k-mesh): 27 s on 16 vCPUs (AMD EPYC).", "Our DFT code, r²SCAN DFPT Γ-point phonons, permittivity and Born charges with their ground state (8 atoms, 256 k-points, 256-point k-mesh for the density and further k-points of its own for the field's response): 51 s on 16 vCPUs (AMD EPYC).", "pydefect, finite-size charge corrections, 18 runs: 2 s each on 4 vCPUs (AMD EPYC), summing to 36 s.", "Our DFT code, HSE06 single point of the perfect supercell for the step to the valence-band top (48 atoms, 1 k-point): 17 s on 16 vCPUs (Intel Xeon).", "Our DFT code, HSE06 single point with band edges for the step to the valence-band top (8 atoms, 125 k-points): 13 s on 16 vCPUs (Intel Xeon).", "Its runs, timed or not, include those on the perfect crystal, and the semilocal search for the defect's structures."]}}